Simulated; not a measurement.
{"formula": "BiHfNbO6", "space_group": "P4_2nm", "property": "elastic stiffness", "method": {"name": "r²SCAN, from the stresses under strains of about 1% with the atoms relaxed, at 0 K", "program": "dft", "known_error": "In our tests of r²SCAN on semiconductors and insulators without moments, the bulk modulus was typically 6% from the measured one (167 crystals), and the shear modulus 4%, mostly too high (57)."}, "notes": ["The constants are the independent ones, in Voigt's notation, with x along a and y in the plane of a and b.", "The first three moduli are a polycrystal's, as Hill's means of Reuss's and Voigt's bounds, and they give the sound speeds and the Debye temperature. The hydrostatic bulk modulus is a single crystal's, in the limit of zero pressure. The minimum conductivity is Cahill's estimate of what vibrations alone would carry in the same solid fully disordered, at high temperature, and isn't the crystal's.", "An elastically stable crystal can still have unstable vibrations.", "The values leave out spin–orbit coupling.", "The remaining notes are on the crystal's structure and ground state.", "With spin–orbit coupling a gap in r²SCAN is usually too narrow, so it needn't be nearer the real one than the gap without."], "caution": "Some of these results are doubtful; see the notes after them.", "structure": {"cell": {"a": 4.957, "c": 9.88}, "sites": [["Bi", "2a", 0, 0, 0], ["Hf", "2a", 0, 0, 0.3297], ["Nb", "2a", 0, 0, 0.6647], ["O", "4c", 0.1744, 0.1744, 0.5005], ["O", "4c", 0.2033, 0.2033, 0.8012], ["O", "4c", 0.2127, 0.2127, 0.1791]], "relaxed_in": "r²SCAN", "starting_structure": "a calculated one from the Alexandria database"}, "values": {"bulk_modulus_GPa": 187, "shear_modulus_GPa": 77.0, "young_modulus_GPa": 203, "poisson_ratio": 0.32, "elastically_stable": true, "elastic_constants_GPa": {"C11": 232, "C12": 168, "C13": 128, "C33": 387, "C44": 62.5, "C66": 181}, "density_g_per_cm3": 7.89, "hydrostatic_bulk_modulus_GPa": 184, "bulk_modulus_bounds_GPa": [184, 189], "shear_modulus_bounds_GPa": [64.3, 89.8], "universal_anisotropy_index": 2.0, "bulk_over_shear_modulus": 2.42, "young_moduli_along_x_y_z_GPa": [107, 107, 305], "linear_compressibilities_along_x_y_z_per_TPa": [2.12, 2.12, 1.18], "longitudinal_sound_speed_km_per_s": 6.06, "transverse_sound_speed_km_per_s": 3.13, "mean_sound_speed_km_per_s": 3.5, "debye_temperature_K": 438, "minimum_lattice_thermal_conductivity_W_per_m_K": 1.2}, "ground_state": {"method": "r²SCAN", "program": "dft", "energy_above_hull_meV_per_atom": 93, "magnetic_order": "none"}, "notes_on_the_results": {"notes": ["The crystal is so anisotropic that its polycrystal's shear modulus, and what follows from that, is only a rough guide.", "The remaining notes are on the crystal's structure and ground state.", "Without spin–orbit coupling, a wide gap in r²SCAN of an oxide of Bi is typically within about 10% of the measured edge of absorption."]}, "run_times": {"this_property": ["r²SCAN relaxation in a fixed cell for the elastic constants, 4 runs (18 atoms, 72 k-points): from 22 s (7 steps) to 31 s (8 steps) on 16 vCPUs (AMD EPYC), summing to 1.8 min.", "r²SCAN relaxation in a fixed cell for the elastic constants (18 atoms, 72 k-points, 4 steps): 34 s on 4 vCPUs (AMD EPYC).", "Together these used 31 vCPU-minutes."]}}